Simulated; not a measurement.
{"formula": "Ba3Sc2Bi4", "space_group": "C2/m", "property": "effective masses", "method": {"name": "r²SCAN+rVV10 without spin–orbit coupling or phonons, as the bare bands' conductivity masses, averaged over each edge's carriers at 300 K", "program": "The DFT code and BoltzTraP2 26.3.1", "known_error": "Without spin–orbit coupling, masses in compounds of Tl, Pb, Bi, Po or At can be far off, and in our tests on two lead chalcogenides were about four times the measured ones or more."}, "notes": ["A carrier's mass is the harmonic mean over directions.", "The distance to the next band is the least at one k-point, among the states within 0.1 eV of the edge.", "Spin–orbit coupling on its heavy atoms can change the masses markedly.", "Coordinates of k are in the reciprocal axes of the conventional cell.", "The remaining notes are on the crystal's structure and ground state.", "The ground state's two gaps alone don't show whether spin–orbit coupling has inverted the bands.", "Without spin–orbit coupling, the gap in r²SCAN+rVV10 of a compound of Pb, Bi or Po can be far wider than the real one, as it is in PbTe and Bi₂Te₃.", "With spin–orbit coupling a gap in r²SCAN+rVV10 is usually too narrow, unless the bands are inverted, so it needn't be nearer the real one than the gap without."], "caution": "Some of these results are doubtful; see the notes after them.", "structure": {"cell": {"a": 15.632, "b": 4.926, "c": 10.697, "beta": 122.13}, "sites": [["Ba", "2a", 0, 0, 0], ["Ba", "4i", 0.3682, 0, 0.2673], ["Sc", "4i", 0.3153, 0, 0.6431], ["Bi", "4i", 0.0971, 0, 0.407], ["Bi", "4i", 0.3191, 0, 0.9072]], "relaxed_in": "r²SCAN+rVV10", "starting_structure": "a calculated one from the Alexandria database"}, "values": {"electron_mass_mₑ": 2.5, "electron_masses_by_direction_mₑ": {"at 4° from c": 1.8, "along b": 2.1, "at 4° from the normal to the bc plane": 5.8}, "electron_density_of_states_mass_mₑ": 4.5, "effective_density_of_conduction_states_at_300_K_per_cm3": 2.4e+20, "conduction_bottom_at": "zone-boundary point k = (0.5, 0.5, 0)", "distance_to_the_next_conduction_band_eV": 0.1, "hole_mass_mₑ": 0.87, "hole_masses_by_direction_mₑ": {"at 5° from [10−1]": 0.57, "along b": 0.98, "at 20° from [101]": 1.5}, "hole_density_of_states_mass_mₑ": 2.0, "effective_density_of_valence_states_at_300_K_per_cm3": 7.1e+19, "valence_top_at": "near k = (1, 0.27, 0)", "distance_to_the_next_valence_band_eV": 0.02}, "ground_state": {"method": "r²SCAN+rVV10", "program": "dft", "energy_above_hull_meV_per_atom": 55, "magnetic_order": "none"}, "notes_on_the_results": {"notes": ["Spin–orbit coupling may invert these bands, which would make these masses false."]}, "run_times": {"this_property": ["r²SCAN+rVV10 single point with band energies, 6 runs (9 atoms, 81 k-points): from 10 s (bands at 43 k-points) to 21 s (bands at 320 k-points) on 16 vCPUs (AMD EPYC), summing to 1.7 min.", "r²SCAN+rVV10 single point with band energies (9 atoms, 81 k-points, bands at 2 k-points): 15 s on 4 vCPUs (AMD EPYC).", "BoltzTraP2, band interpolation and Boltzmann transport (9 atoms, 6 bands, 802 irreducible k-points): 22 s on 4 vCPUs (AMD EPYC).", "Together these used 29 vCPU-minutes."]}}